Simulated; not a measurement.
{"formula": "C32H16I2N8Sn", "space_group": "P-1", "property": "Bader charges", "method": {"name": "r²SCAN+rVV10, with Bader's analysis of the density", "program": "our DFT code", "known_error": "In our tests on over 100 crystals, our DFT code's and VASP's mean charges of an element differed by 0.01 e in the median, and by about 0.3 e at most, in perchlorates, where our DFT code's match a calculation with all the electrons."}, "notes": ["Sites are numbered by element in the order of the structure's list, and are given only where an element's atoms differ by 0.05 e or more.", "A Bader charge is not an oxidation state: in a salt it's usually smaller, and in an alloy it also counts how the atoms share the space.", "Our own script averages the atoms' charges, and gives any maximum of the density on a bond between two like atoms of a non-metal or metalloid to those atoms.", "The values leave out spin–orbit coupling."], "caution": "The crystal's structure or ground state is in some doubt; see the notes after the results.", "values": {"mean_charges_e": {"Sn": 2.19, "C": 0.27, "N": -1.35, "H": 0.07, "I": -0.54}, "charges_of_unlike_sites_e": {"C1": 1.11, "C2": -0.01, "C3": -0.01, "C4": -0.03, "C5": -0.02, "C6": 1.11, "C7": 1.12, "C8": -0.03, "C9": 0.0, "C10": 1.12, "C11": -0.01, "C12": -0.02, "C13": 0.0, "C14": -0.03, "C15": -0.01, "C16": -0.03, "N1": -1.37, "N2": -1.32, "N3": -1.38, "N4": -1.33, "H1": 0.09, "H2": 0.05, "H3": 0.08, "H4": 0.07, "H5": 0.06, "H6": 0.11, "H7": 0.06, "H8": 0.08}, "mean_basin_volumes_Å3": {"Sn": 11.7, "C": 10.1, "N": 15.3, "H": 7.0, "I": 52.3}}, "structure": {"cell": {"a": 7.532, "b": 8.403, "c": 11.694, "alpha": 73.26, "beta": 75.07, "gamma": 85.9}, "sites": [["Sn", "1a", 0, 0, 0], ["C", "2i", -0.003, 0.2291, 0.16], ["C", "2i", 0.0253, 0.6645, 0.6494], ["C", "2i", 0.0645, 0.7703, 0.7118], ["C", "2i", 0.1011, 0.7036, 0.5229], ["C", "2i", 0.18, 0.9102, 0.649], ["C", "2i", 0.1902, 0.9951, 0.7389], ["C", "2i", 0.1941, 0.325, 0.9597], ["C", "2i", 0.2153, 0.8426, 0.4605], ["C", "2i", 0.257, 0.9469, 0.5229], ["C", "2i", 0.2718, 0.2294, 0.7898], ["C", "2i", 0.3239, 0.4427, 0.8651], ["C", "2i", 0.3705, 0.3837, 0.7597], ["C", "2i", 0.4047, 0.5859, 0.8656], ["C", "2i", 0.4246, 0.3888, 0.3461], ["C", "2i", 0.4973, 0.4664, 0.6539], ["C", "2i", 0.4697, 0.3303, 0.2414], ["N", "2i", 0.0874, 0.9039, 0.8507], ["N", "2i", 0.1175, 0.3344, 0.0731], ["N", "2i", 0.1708, 0.2016, 0.9092], ["N", "2i", 0.2777, 0.1376, 0.7135], ["H", "2i", 0.0621, 0.4436, 0.3014], ["H", "2i", 0.0726, 0.626, 0.4698], ["H", "2i", 0.2717, 0.8679, 0.3619], ["H", "2i", 0.3471, 0.053, 0.4754], ["H", "2i", 0.325, 0.322, 0.4281], ["H", "2i", 0.3715, 0.6301, 0.9471], ["H", "2i", 0.4036, 0.2188, 0.2428], ["H", "2i", 0.4638, 0.5837, 0.4245], ["I", "2i", 0.275, 0.8301, 0.1163]], "relaxed_in": "r²SCAN+rVV10", "starting_structure": "a measured one from the Crystallography Open Database"}, "ground_state": {"method": "r²SCAN+rVV10", "program": "our DFT code", "energy_above_hull_meV_per_atom": 216, "magnetic_order": "none"}, "notes_on_the_results": {"notes": ["The remaining notes are on the crystal's structure and ground state.", "In our tests on crystals of molecules, so narrow a gap in r²SCAN+rVV10 was typically 25 to 40% narrower than HSE06's, which may itself be too narrow."]}, "run_times": {"this_property": ["Our DFT code, r²SCAN+rVV10 single point with Bader charges (59 atoms, 72 k-points): 72 s on 16 vCPUs (Intel Xeon)."]}}